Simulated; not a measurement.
{"formula": "Ba4Co3NbO12", "space_group": "P1", "property": "band gap", "method": {"name": "HSE06, without phonons or spin–orbit coupling", "program": "dft", "known_error": "In our tests on 44 magnetic insulators of 3d metals, HSE06 missed the measured gap, mostly an edge of absorption, by 0.7 eV on average, and was usually too wide."}, "notes": ["Whether the gap is direct is judged in the zone of the magnetic cell, which is twice as large as the crystal's primitive cell and folds its bands.", "Excitations within a partly filled d shell can absorb light far below this gap.", "The remaining notes are on the crystal's structure and ground state.", "r²SCAN+U can choose the wrong magnetic order, or give one to a crystal that really has none.", "With a U, an order of the d orbitals can distort a crystal far more than it really does."], "caution": "Some of these results are doubtful; see the notes after them.", "structure": {"cell": {"a": 5.66, "b": 5.664, "c": 9.822, "alpha": 73.47, "beta": 89.92, "gamma": 60.08}, "sites": [["Ba", "1a", 0, 0, 0], ["Ba", "1a", 0.1548, 0.6912, 0.4669], ["Ba", "1a", 0.5828, 0.8343, 0.7511], ["Ba", "1a", 0.7429, 0.517, 0.2251], ["Co", "1a", 0.2805, 0.4366, 0.847], ["Co", "1a", 0.3731, 0.2558, 0.1128], ["Co", "1a", 0.461, 0.0816, 0.377], ["Nb", "1a", 0.8696, 0.261, 0.6086], ["O", "1a", 0.0349, 0.4954, 0.9772], ["O", "1a", 0.0762, 0.8477, 0.734], ["O", "1a", 0.0808, 0.3484, 0.7368], ["O", "1a", 0.1596, 0.1786, 0.4912], ["O", "1a", 0.2703, 0.0256, 0.2412], ["O", "1a", 0.2714, 0.4618, 0.2393], ["O", "1a", 0.4698, 0.4933, 0.9791], ["O", "1a", 0.472, 0.0557, 0.9826], ["O", "1a", 0.5708, 0.3488, 0.7377], ["O", "1a", 0.6618, 0.1775, 0.4924], ["O", "1a", 0.6634, 0.673, 0.4939], ["O", "1a", 0.7105, 0.0233, 0.2427]], "relaxed_in": "r²SCAN+U (U = 2.3 eV on Co)", "starting_structure": "a guess, made by putting other elements into another crystal's structure, and relaxing or resizing it with learned potentials"}, "values": {"band_gap_eV": 2.51, "gap_type": "direct", "least_direct_gap_eV": 2.51, "sizes_of_the_largest_moments_within_atomic_spheres_μB": {"Co": 1.01, "O": 0.1}}, "ground_state": {"method": "r²SCAN+U", "program": "dft", "energy_above_hull_meV_per_atom": 0, "band_gap_eV": 1.32, "magnetic_order": "antiferromagnetic"}, "notes_on_the_results": {"notes": ["HSE06's result is from a start with the d or f orbitals filled another way.", "From the usual start a spin shrank or turned over, and the run ended within 1 meV per atom of it, with no atom moved.", "The remaining notes are on the crystal's structure and ground state.", "The crystal's structure is within 0.1 Å of space group R3m.", "The crystal's relaxation began in space group R-3m with 20 atoms in the primitive cell, and didn't keep that symmetry."]}, "run_times": {"this_property": ["HSE06 single point with band energies, 2 runs (40 atoms, 16 k-points, bands at 6 k-points, spin-polarised): 39 to 44 min each on 32 vCPUs (AMD EPYC).", "PBEsol+U single point, 2 runs (40 atoms, 6 k-points, spin-polarised): 27 to 47 s each on 4 vCPUs (AMD EPYC).", "PBEsol+U search for the lowest filling of the orbitals (40 atoms, 6 k-points, spin-polarised, light settings): 14 min on 4 vCPUs (AMD EPYC).", "Together these used 45 vCPU-hours."]}}